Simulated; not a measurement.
{"formula": "NaAgF4", "space_group": "I4/mcm", "property": "large polarons", "method": {"name": "r²SCAN, by Fröhlich's model and Feynman's solution of it, from the band masses, the Born charges and the vibrations at Γ", "program": "dft", "known_error": "In our tests on six simple semiconductors and halides, the electrons' coupling lay within 20% of the value that follows from measurements in five (listed by Devreese, arXiv:cond-mat/0004497) and was half of it in CuCl (whose measured phonon we took from memory), and holes, edges of d or f bands and compounds of Pb, Bi or Po weren't tested."}, "notes": ["Masses are in electron masses, at the polar phonons' energy from each band edge, and α is the Fröhlich coupling. The model leaves out short-range forces, which can trap a carrier whatever its α.", "Here k is in the reciprocal vectors of the cell that is given.", "The remaining notes are on the crystal's structure and ground state.", "In our tests on oxides and fluorides of Cu or Ag that is beyond divalent, the gap in r²SCAN was typically 45 to 65% narrower than HSE06's, which may itself be too wide."], "caution": "Some of these results are doubtful; see the notes after them.", "values": {"electron_frohlich_coupling": 6.63, "electron_polaron_binding_meV": null, "electron_polaron_mass_m_e": null, "hole_frohlich_coupling": null, "hole_polaron_binding_meV": null, "hole_polaron_mass_m_e": null, "mean_longitudinal_polar_phonon_meV": 38}, "structure": {"cell": {"a": 5.498, "c": 10.462}, "sites": [["Na", "4a", 0, 0, 0.25], ["Ag", "4d", 0, 0.5, 0], ["F", "16l", 0.1791, 0.6791, 0.1273]], "relaxed_in": "r²SCAN", "starting_structure": "a measured one from the Crystallography Open Database"}, "ground_state": {"method": "r²SCAN", "program": "dft", "energy_above_hull_meV_per_atom": 0, "magnetic_order": "none"}, "notes_on_the_results": {"notes": ["ε∞ is 2.68 and ε₀ is 5.16, and 1/ε∞ − 1/ε₀, as a mean over directions, is 0.180. The longitudinal polar modes that screen most lie between 21 and 76 meV. One mean stands for them only roughly.", "Electrons, at the zone-boundary point k = (0.5, 0.5, 0): the conductivity mass is 2.8, and α uses ⟨√m⟩² = 3.5. Summed over the polar modes, α is 6.63, and with a mean phonon of 38 meV the length √(ħ/2mω) is 5.3 Å. The polaron is bound by 289 meV, and its mass is 150. With the band's anisotropy, the coupling is taken to add to the polaron's mass as α = 8.70 would in a round band. By direction and band, the masses run from about 1.3 to 15 or more, so one mass stands for them only roughly. The polaron's binding and mass count as no value, since so strongly coupled a carrier may well trap itself and hop, which a large polaron's model doesn't describe. At 0.81 Å⁻¹ from this edge the band is still within 0.03 eV of it, where even the heaviest fitted mass would put it 0.17 eV away. So the band is flatter along that way than the model takes it to be, or has another valley there, and these carriers' values are rough.", "Holes, at the zone-boundary point k = (0, 0, 1): the conductivity mass is 2.9, and α uses ⟨√m⟩² = 3.1. Summed over the polar modes, α is 6.09, and with a mean phonon of 38 meV the length √(ħ/2mω) is 5.7 Å. The polaron is bound by 262 meV, and its mass is 33. With the band's anisotropy, the coupling is taken to add to the polaron's mass as α = 6.70 would in a round band. By direction and band, the masses run from about 2.2 to 7.0 or more, so one mass stands for them only roughly. The polaron's binding and mass are unsure, since so strongly coupled a carrier may well trap itself and hop, which a large polaron's model doesn't describe. None of these numbers for the holes counts as a value, since in r²SCAN another valley at the zone-boundary point k = (0.5, 0.5, 0), or a flat stretch of the band, lies within 0.05 eV of their edge, and the model leaves that out."]}, "run_times": {"this_property": ["r²SCAN DFPT Γ-point phonons, permittivity and Born charges with their ground state (12 atoms, 5×5×5 k-mesh, further k-points of its own for the field's response): 22 s on 16 vCPUs (AMD EPYC).", "r²SCAN single point with band energies, 5 runs (12 atoms, 75 k-points): from 5 s (bands at 1 k-point) to 11 s (bands at 49 k-points) on 4 vCPUs, summing to 39 s.", "Together these used 8.5 vCPU-minutes."]}}